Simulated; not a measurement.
{"formula": "Tl2TiCl5F", "space_group": "I4mm", "property": "relaxed structure and formation energy", "method": {"name": "r²SCAN+rVV10", "program": "our DFT code"}, "notes": ["A learned potential took the relaxation's first steps, and DFT finished it. No distortion of lower symmetry was looked for, except any that an order of spins or orbitals brings, so the crystal may be unstable against one.", "The values with spin–orbit coupling rest on a further run, with no atom moved. All the others leave it out. In our tests on six compounds, our DFT code and VASP differed by 0.01 eV per atom on average in the coupling's effect on the formation energy.", "The hull is built from a list of measured and predicted phases of these elements, in the same method. Most of those were relaxed by a learned potential and then loosely by DFT, which in a few left the potential's cell as it was.", "In our tests the cohesive energies of 22 transition metals missed by 0.4 eV per atom on average, and a compound carries its elements' errors in proportion.", "Without spin–orbit coupling, which lowers free atoms of Tl, Pb, Bi and Po, the cohesive energy is too high.", "A label such as Cl1 counts that element's sites, in the structure's order.", "Our list of phases has no other structure of this formula, so none was compared.", "The gap of a halide in r²SCAN+rVV10 is typically 25 to 35% too narrow, by our tests."], "values": {"formation_energy_eV_per_atom": -1.888, "energy_above_hull_meV_per_atom": 14, "cohesive_energy_eV_per_atom": 3.78, "band_gap_eV": 1.98, "gap_is_direct": false, "least_direct_gap_eV": 2.24, "density_g_per_cm3": 4.9, "volume_Å3_per_atom": 24.6, "magnetic_order": "none", "formation_energy_with_spin_orbit_eV_per_atom": -1.844, "band_gap_with_spin_orbit_eV": 1.96, "least_direct_gap_with_spin_orbit_eV": 2.22, "dimensions_of_bonding": 3, "is_polar": true, "nearest_neighbours_Å": {"Ti–F": 1.81, "Ti–Cl": 2.35, "Tl–Cl": 3.36}, "neighbours": {"Tl": "10 Cl (4 at 3.36, 4 at 3.38 and 2 at 3.45 Å)", "Ti": "1 F at 1.81 Å and 5 Cl (1 at 2.35 and 4 at 2.36 Å) [TiFCl₅ octahedron]", "Cl1": "1 Ti at 2.35 Å and 4 Tl at 3.45 Å", "Cl2": "1 Ti at 2.36 Å and 4 Tl (2 at 3.36 and 2 at 3.38 Å)", "F": "1 Ti at 1.81 Å"}, "shortest_distances_of_other_pairs_Å": {"Tl–F": 3.48}, "lowest_mixture_of_other_formulas": [{"formula": "Tl2TiCl6", "space_group": "Fm-3m", "share_of_atoms": 0.778, "formation_energy_eV_per_atom": -1.675, "structure_is_from": "our own calculations"}, {"formula": "TlTi2F9", "space_group": "C2/c", "share_of_atoms": 0.148, "formation_energy_eV_per_atom": -3.438, "structure_is_from": "our own calculations"}, {"formula": "TlCl", "space_group": "Pm-3m", "share_of_atoms": 0.074, "formation_energy_eV_per_atom": -1.214, "structure_is_from": "the Materials Project"}], "energy_above_that_mixture_meV_per_atom": 14}, "structure": {"cell": {"a": 6.895, "c": 9.313}, "sites": [["Tl", "4b", 0, 0.5, 0], ["Ti", "2a", 0, 0, 0.2442], ["Cl", "2a", 0, 0, 0.4963], ["Cl", "8c", 0.2416, 0.2416, 0.2488], ["F", "2a", 0, 0, 0.0496]], "relaxed_in": "r²SCAN+rVV10", "before_relaxation": {"source": "a calculated one from the Alexandria database", "space_group": "I4mm", "cell": {"a": 7.16, "c": 9.574}, "sites": [["Tl", "4b", 0, 0.5, 0], ["Ti", "2a", 0, 0, 0.2469], ["Cl", "2a", 0, 0, 0.4943], ["Cl", "8c", 0.2346, 0.2346, 0.2506], ["F", "2a", 0, 0, 0.0556]]}}, "notes_on_the_results": {"notes": ["Through its 10 Cl, Tl shares faces with 6 Tl and 2 Ti, edges with 2 Ti, and corners with 10 Tl. Through its 5 Cl and 1 F, Ti shares faces with 4 Tl, and edges with 4 Tl.", "The formation energy is relative to hcp Tl, ω-Ti (lower in r²SCAN+rVV10 than its usual form), Cl₂ molecules and F₂ molecules.", "No moments survive from a start with parallel spins.", "The band gap is indirect, from the zone-boundary point k = (0, 0, 1) to Γ. The least direct gap lies at the zone-boundary point k = (0, 0, 1). Here k is in the reciprocal axes of the conventional cell."], "on_the_method": {"known_error": "On compounds with a large volume per atom in our tests, it missed measured formation enthalpies by 0.06 eV per atom and volumes by 1.7% on average. Its competing phases and elements may have used any of our builds. Put on one zero, their energies agreed within 0.13 meV per atom in nine of ten, but about one magnetic run in fifty ended in another state."}}, "run_times": {"relaxation_and_ground_state": ["The learned potential PET-MAD, first guess at the structure, which DFT may not use (9 atoms): 10 s on 4 vCPUs (Intel Xeon).", "Our DFT code, r²SCAN+rVV10 single point, 2 runs (9 atoms): 6 s (3×3×3 k-mesh) and 21 s (75 k-points, spin-polarised) on 4 vCPUs (Intel Xeon).", "Our DFT code, r²SCAN+rVV10 relaxation (9 atoms, 75 k-points, 6 steps): 22 s on 4 vCPUs (Intel Xeon).", "Our DFT code, r²SCAN+rVV10 relaxation (9 atoms, 192 k-points, 2 steps): 16 s on 16 vCPUs (AMD EPYC).", "Our DFT code, r²SCAN+rVV10 single point with band energies, 2 runs (9 atoms, 75 k-points): 14 s (bands at 6 k-points) and 21 s (bands at 34 k-points) on 4 vCPUs (Intel Xeon).", "Our DFT code, r²SCAN+rVV10+SOC single point with band energies (9 atoms, 3×3×3 k-mesh, bands at 9 k-points): 4 s on 16 vCPUs (Intel Xeon).", "Together these used 12 vCPU-minutes."]}}